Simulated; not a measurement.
{"series": "Responses to fields and strains: HfO2 with 1 Mg on cation sites and 1 anion vacancy, in a cell of 32 formula units, as a (001) film", "what_changes": "the strain", "about": "These values are gathered from the members' own records, and the series may have further members that aren't given here. A pair of members is compared in the methods that have both. The methods disagree on it if two put it in opposite orders, each by more than any stated margin, and it's otherwise too close to tell if one is within that margin. Signs are counted likewise. A percentage is null where the mean size is within the margin. Agreement between methods doesn't show that they're right.", "quantities": [{"quantity": "the polar phase's static permittivity normal to the film", "methods_and_checks": ["DFT, for one domain at 0 K, from structures that the learned potential PET-MAD proposed. Each functional has its own relaxations. Against measurements, the static permittivity of stress-free cells in r²SCAN+rVV10 had errors of −31 to +145% (8 values) in HfO2 and its alloys and −11 to +27% (6 values) in ZrO2 and its alloys."], "members": [{"member": "-3%", "r²SCAN+rVV10": 21.2, "r²SCAN": 21.5, "PBEsol": 22.0, "LDA": 21.2}, {"member": "-2%", "r²SCAN+rVV10": 21.0, "r²SCAN": 21.4, "PBEsol": 21.9, "LDA": 20.9}, {"member": "-1%", "r²SCAN+rVV10": 21.2, "r²SCAN": 21.7, "PBEsol": 22.1, "LDA": 21.0}, {"member": "0%", "r²SCAN+rVV10": 21.6, "r²SCAN": 22.3, "PBEsol": 22.5, "LDA": 21.3}, {"member": "1%", "r²SCAN+rVV10": 22.3, "r²SCAN": 23.3, "PBEsol": 23.4, "LDA": 21.8}, {"member": "2%", "r²SCAN+rVV10": 23.5, "r²SCAN": 24.8, "PBEsol": 24.7, "LDA": 22.7}, {"member": "3%", "r²SCAN+rVV10": 25.4, "PBEsol": 26.9, "LDA": 24.1}], "agreement": {"margin": 0.2, "all methods": {"on_each_member's_sign": {"agree": 7, "disagree": 0}, "on_each_pair's_order": {"agree": 17, "disagree": 0, "too_close_to_tell": 4}}, "PBEsol against r²SCAN+rVV10": {"on_each_member's_sign": {"agree": 7, "disagree": 0}, "on_each_pair's_order": {"agree": 18, "disagree": 0, "too_close_to_tell": 3}, "mean_difference": 1.04, "mean_absolute_difference_as_percent_of_the_mean_size": 4.7, "mean_absolute_difference_in_changes_between_members_as_percent_of_their_mean_size": 15.3}, "LDA against r²SCAN+rVV10": {"on_each_member's_sign": {"agree": 7, "disagree": 0}, "on_each_pair's_order": {"agree": 17, "disagree": 0, "too_close_to_tell": 4}, "mean_difference": -0.457, "mean_absolute_difference_as_percent_of_the_mean_size": 2.0, "mean_absolute_difference_in_changes_between_members_as_percent_of_their_mean_size": 29.6}, "r²SCAN against r²SCAN+rVV10": {"on_each_member's_sign": {"agree": 6, "disagree": 0}, "on_each_pair's_order": {"agree": 12, "disagree": 0, "too_close_to_tell": 3}, "mean_difference": 0.7, "mean_absolute_difference_as_percent_of_the_mean_size": 3.2, "mean_absolute_difference_in_changes_between_members_as_percent_of_their_mean_size": 43.2}}}, {"quantity": "the polar phase's e33, in C/m²", "methods_and_checks": ["DFT, for one domain at 0 K, from structures that the learned potential PET-MAD proposed. Each functional has its own relaxations. Signs are for an axis along the polarisation, as counted from the fluorite structure. This quantity wasn't checked against measurements in HfO2 or ZrO2."], "members": [{"member": "-3%", "r²SCAN+rVV10": -0.29, "r²SCAN": -0.13, "PBEsol": -0.24, "LDA": -0.43}, {"member": "-2%", "r²SCAN+rVV10": -0.64, "r²SCAN": -0.49, "PBEsol": -0.59, "LDA": -0.76}, {"member": "-1%", "r²SCAN+rVV10": -0.95, "r²SCAN": -0.82, "PBEsol": -0.9, "LDA": -1.05}, {"member": "0%", "r²SCAN+rVV10": -1.25, "r²SCAN": -1.15, "PBEsol": -1.2, "LDA": -1.33}, {"member": "1%", "r²SCAN+rVV10": -1.56, "r²SCAN": -1.51, "PBEsol": -1.52, "LDA": -1.61}, {"member": "2%", "r²SCAN+rVV10": -1.91, "r²SCAN": -1.95, "PBEsol": -1.87, "LDA": -1.91}, {"member": "3%", "r²SCAN+rVV10": -2.37, "PBEsol": -2.35, "LDA": -2.23}], "agreement": {"margin": 0.015, "all methods": {"on_each_member's_sign": {"agree": 7, "disagree": 0}, "on_each_pair's_order": {"agree": 21, "disagree": 0}}, "PBEsol against r²SCAN+rVV10": {"on_each_member's_sign": {"agree": 7, "disagree": 0}, "on_each_pair's_order": {"agree": 21, "disagree": 0}, "mean_difference": 0.0429, "mean_absolute_difference_as_percent_of_the_mean_size": 3.3, "mean_absolute_difference_in_changes_between_members_as_percent_of_their_mean_size": 1.3}, "LDA against r²SCAN+rVV10": {"on_each_member's_sign": {"agree": 7, "disagree": 0}, "on_each_pair's_order": {"agree": 21, "disagree": 0}, "mean_difference": -0.05, "mean_absolute_difference_as_percent_of_the_mean_size": 7.0, "mean_absolute_difference_in_changes_between_members_as_percent_of_their_mean_size": 12.0}, "r²SCAN against r²SCAN+rVV10": {"on_each_member's_sign": {"agree": 6, "disagree": 0}, "on_each_pair's_order": {"agree": 15, "disagree": 0}, "mean_difference": 0.0917, "mean_absolute_difference_as_percent_of_the_mean_size": 9.5, "mean_absolute_difference_in_changes_between_members_as_percent_of_their_mean_size": 11.9}}}, {"quantity": "the polar phase's d33 with its plane clamped, in pm/V", "methods_and_checks": ["DFT, for one domain at 0 K, from structures that the learned potential PET-MAD proposed. Each functional has its own relaxations. Signs are for an axis along the polarisation, as counted from the fluorite structure. This quantity wasn't checked against measurements in HfO2 or ZrO2."], "members": [{"member": "-3%", "r²SCAN+rVV10": -0.65, "r²SCAN": -0.28, "PBEsol": -0.56, "LDA": -0.94}, {"member": "-2%", "r²SCAN+rVV10": -1.47, "r²SCAN": -1.12, "PBEsol": -1.4, "LDA": -1.73}, {"member": "-1%", "r²SCAN+rVV10": -2.26, "r²SCAN": -1.95, "PBEsol": -2.23, "LDA": -2.5}, {"member": "0%", "r²SCAN+rVV10": -3.1, "r²SCAN": -2.87, "PBEsol": -3.11, "LDA": -3.32}, {"member": "1%", "r²SCAN+rVV10": -4.08, "r²SCAN": -3.97, "PBEsol": -4.15, "LDA": -4.23}, {"member": "2%", "r²SCAN+rVV10": -5.3, "r²SCAN": -5.51, "PBEsol": -5.45, "LDA": -5.31}, {"member": "3%", "r²SCAN+rVV10": -7.38, "PBEsol": -7.87, "LDA": -6.66}], "agreement": {"margin": 0.05, "all methods": {"on_each_member's_sign": {"agree": 7, "disagree": 0}, "on_each_pair's_order": {"agree": 21, "disagree": 0}}, "PBEsol against r²SCAN+rVV10": {"on_each_member's_sign": {"agree": 7, "disagree": 0}, "on_each_pair's_order": {"agree": 21, "disagree": 0}, "mean_difference": -0.0757, "mean_absolute_difference_as_percent_of_the_mean_size": 3.8, "mean_absolute_difference_in_changes_between_members_as_percent_of_their_mean_size": 7.7}, "LDA against r²SCAN+rVV10": {"on_each_member's_sign": {"agree": 7, "disagree": 0}, "on_each_pair's_order": {"agree": 21, "disagree": 0}, "mean_difference": -0.0643, "mean_absolute_difference_as_percent_of_the_mean_size": 7.8, "mean_absolute_difference_in_changes_between_members_as_percent_of_their_mean_size": 12.2}, "r²SCAN against r²SCAN+rVV10": {"on_each_member's_sign": {"agree": 6, "disagree": 0}, "on_each_pair's_order": {"agree": 15, "disagree": 0}, "mean_difference": 0.193, "mean_absolute_difference_as_percent_of_the_mean_size": 9.4, "mean_absolute_difference_in_changes_between_members_as_percent_of_their_mean_size": 11.6}}}, {"quantity": "the tetragonal phase's static permittivity normal to the film, with its fourfold axis along the film's normal", "methods_and_checks": ["DFT, for one domain at 0 K, from structures that the learned potential PET-MAD proposed. Each functional has its own relaxations. Against measurements, the static permittivity of stress-free cells in r²SCAN+rVV10 had errors of −31 to +145% (8 values) in HfO2 and its alloys and −11 to +27% (6 values) in ZrO2 and its alloys."], "members": [{"member": "-3%", "note": "In every method the tetragonal cell has distorted with the cell's own period, and only 52% of the Hf and Zr that could have eight bonds keep them. That can halve its permittivity.", "r²SCAN+rVV10": 18.3, "r²SCAN": 18.1, "PBEsol": 19.5, "LDA": 19.5}, {"member": "-2%", "note": "In r²SCAN and PBEsol the tetragonal cell has distorted with the cell's own period, and only 29 to 74% of the Hf and Zr that could have eight bonds keep them. That can halve its permittivity. In r²SCAN+rVV10 the tetragonal cell would deform if it were wholly free, so its permittivity is only that of a held cell. The other methods weren't tested for that.", "r²SCAN+rVV10": 18.2, "r²SCAN": 17.8, "PBEsol": 19.6, "LDA": 19.0}], "agreement": {"margin": 0.2, "all methods": {"on_each_member's_sign": {"agree": 2, "disagree": 0}, "on_each_pair's_order": {"agree": 0, "disagree": 0, "too_close_to_tell": 1}}, "r²SCAN against r²SCAN+rVV10": {"on_each_member's_sign": {"agree": 2, "disagree": 0}, "on_each_pair's_order": {"agree": 0, "disagree": 0, "too_close_to_tell": 1}, "mean_difference": -0.3, "mean_absolute_difference_as_percent_of_the_mean_size": 1.6, "mean_absolute_difference_in_changes_between_members_as_percent_of_their_mean_size": null}, "PBEsol against r²SCAN+rVV10": {"on_each_member's_sign": {"agree": 2, "disagree": 0}, "on_each_pair's_order": {"agree": 0, "disagree": 0, "too_close_to_tell": 1}, "mean_difference": 1.3, "mean_absolute_difference_as_percent_of_the_mean_size": 7.1, "mean_absolute_difference_in_changes_between_members_as_percent_of_their_mean_size": null}, "LDA against r²SCAN+rVV10": {"on_each_member's_sign": {"agree": 2, "disagree": 0}, "on_each_pair's_order": {"agree": 0, "disagree": 0, "too_close_to_tell": 1}, "mean_difference": 1.0, "mean_absolute_difference_as_percent_of_the_mean_size": 5.5, "mean_absolute_difference_in_changes_between_members_as_percent_of_their_mean_size": null}}}, {"quantity": "the monoclinic phase's static permittivity normal to the film, with its long axis (when stress-free) along the film's normal and its twofold axis in the film's plane", "methods_and_checks": ["DFT, for one domain at 0 K, from structures that the learned potential PET-MAD proposed. Each functional has its own relaxations. Against measurements, the static permittivity of stress-free cells in r²SCAN+rVV10 had errors of −31 to +145% (8 values) in HfO2 and its alloys and −11 to +27% (6 values) in ZrO2 and its alloys."], "members": [{"member": "-3%", "r²SCAN+rVV10": 14.2, "r²SCAN": 14.4, "PBEsol": 14.8, "LDA": 14.1}, {"member": "-2%", "r²SCAN+rVV10": 14.2, "r²SCAN": 14.5, "PBEsol": 14.8, "LDA": 14.2}, {"member": "-1%", "r²SCAN+rVV10": 14.3, "r²SCAN": 14.6, "PBEsol": 14.9, "LDA": 14.2}, {"member": "0%", "r²SCAN+rVV10": 14.5, "r²SCAN": 14.9, "PBEsol": 15.2, "LDA": 14.4}, {"member": "1%", "r²SCAN+rVV10": 14.8, "r²SCAN": 15.3, "PBEsol": 15.5, "LDA": 14.7}], "agreement": {"margin": 0.2, "all methods": {"on_each_member's_sign": {"agree": 5, "disagree": 0}, "on_each_pair's_order": {"agree": 5, "disagree": 0, "too_close_to_tell": 5}}, "r²SCAN against r²SCAN+rVV10": {"on_each_member's_sign": {"agree": 5, "disagree": 0}, "on_each_pair's_order": {"agree": 6, "disagree": 0, "too_close_to_tell": 4}, "mean_difference": 0.34, "mean_absolute_difference_as_percent_of_the_mean_size": 2.4, "mean_absolute_difference_in_changes_between_members_as_percent_of_their_mean_size": 46.7}, "PBEsol against r²SCAN+rVV10": {"on_each_member's_sign": {"agree": 5, "disagree": 0}, "on_each_pair's_order": {"agree": 6, "disagree": 0, "too_close_to_tell": 4}, "mean_difference": 0.64, "mean_absolute_difference_as_percent_of_the_mean_size": 4.4, "mean_absolute_difference_in_changes_between_members_as_percent_of_their_mean_size": 20.0}, "LDA against r²SCAN+rVV10": {"on_each_member's_sign": {"agree": 5, "disagree": 0}, "on_each_pair's_order": {"agree": 5, "disagree": 0, "too_close_to_tell": 5}, "mean_difference": -0.08, "mean_absolute_difference_as_percent_of_the_mean_size": 0.6, "mean_absolute_difference_in_changes_between_members_as_percent_of_their_mean_size": 13.3}}}, {"quantity": "the tetragonal phase's static permittivity normal to the film, with its fourfold axis in the film's plane", "methods_and_checks": ["DFT, for one domain at 0 K, from structures that the learned potential PET-MAD proposed. Each functional has its own relaxations. Against measurements, the static permittivity of stress-free cells in r²SCAN+rVV10 had errors of −31 to +145% (8 values) in HfO2 and its alloys and −11 to +27% (6 values) in ZrO2 and its alloys."], "members": [{"member": "-1%", "note": "In every method the tetragonal cell has distorted with the cell's own period, and only 29% of the Hf and Zr that could have eight bonds keep them. That can halve its permittivity.", "r²SCAN+rVV10": 31.8, "r²SCAN": 32.6, "PBEsol": 32.4, "LDA": 30.7}, {"member": "0%", "note": "In every method the tetragonal cell has distorted with the cell's own period, and only 15 to 48% of the Hf and Zr that could have eight bonds keep them. That can halve its permittivity. The tetragonal phase's atoms moved further after its cell was relaxed, which leaves a stress of 0.4 GPa in r²SCAN+rVV10.", "r²SCAN+rVV10": 46.7, "r²SCAN": 32.8, "PBEsol": 34.2, "LDA": 38.8}, {"member": "1%", "note": "In every method the tetragonal cell has distorted with the cell's own period, and only 15 to 22% of the Hf and Zr that could have eight bonds keep them. That can halve its permittivity.", "r²SCAN+rVV10": 30.8, "r²SCAN": 32.5, "PBEsol": 32.1, "LDA": 30.3}], "agreement": {"margin": 0.3, "all methods": {"on_each_member's_sign": {"agree": 3, "disagree": 0}, "on_each_pair's_order": {"agree": 0, "disagree": 0, "too_close_to_tell": 3}}, "r²SCAN against r²SCAN+rVV10": {"on_each_member's_sign": {"agree": 3, "disagree": 0}, "on_each_pair's_order": {"agree": 0, "disagree": 0, "too_close_to_tell": 3}, "mean_difference": -3.8, "mean_absolute_difference_as_percent_of_the_mean_size": 15.0, "mean_absolute_difference_in_changes_between_members_as_percent_of_their_mean_size": 98.1}, "PBEsol against r²SCAN+rVV10": {"on_each_member's_sign": {"agree": 3, "disagree": 0}, "on_each_pair's_order": {"agree": 2, "disagree": 0, "too_close_to_tell": 1}, "mean_difference": -3.53, "mean_absolute_difference_as_percent_of_the_mean_size": 13.2, "mean_absolute_difference_in_changes_between_members_as_percent_of_their_mean_size": 86.8}, "LDA against r²SCAN+rVV10": {"on_each_member's_sign": {"agree": 3, "disagree": 0}, "on_each_pair's_order": {"agree": 3, "disagree": 0}, "mean_difference": -3.17, "mean_absolute_difference_as_percent_of_the_mean_size": 8.7, "mean_absolute_difference_in_changes_between_members_as_percent_of_their_mean_size": 46.5}}}, {"quantity": "the monoclinic phase's static permittivity normal to the film, with its long axis (when stress-free) in the film's plane and its twofold axis in the film's plane", "methods_and_checks": ["DFT, for one domain at 0 K, from structures that the learned potential PET-MAD proposed. Each functional has its own relaxations. Against measurements, the static permittivity of stress-free cells in r²SCAN+rVV10 had errors of −31 to +145% (8 values) in HfO2 and its alloys and −11 to +27% (6 values) in ZrO2 and its alloys."], "members": [{"member": "2%", "r²SCAN+rVV10": 19.1, "r²SCAN": 19.5, "PBEsol": 20.3, "LDA": 19.4}, {"member": "3%", "r²SCAN+rVV10": 19.1, "r²SCAN": 19.5, "PBEsol": 20.2, "LDA": 19.3}], "agreement": {"margin": 0.2, "all methods": {"on_each_member's_sign": {"agree": 2, "disagree": 0}, "on_each_pair's_order": {"agree": 0, "disagree": 0, "too_close_to_tell": 1}}, "r²SCAN against r²SCAN+rVV10": {"on_each_member's_sign": {"agree": 2, "disagree": 0}, "on_each_pair's_order": {"agree": 0, "disagree": 0, "too_close_to_tell": 1}, "mean_difference": 0.4, "mean_absolute_difference_as_percent_of_the_mean_size": 2.1, "mean_absolute_difference_in_changes_between_members_as_percent_of_their_mean_size": null}, "PBEsol against r²SCAN+rVV10": {"on_each_member's_sign": {"agree": 2, "disagree": 0}, "on_each_pair's_order": {"agree": 0, "disagree": 0, "too_close_to_tell": 1}, "mean_difference": 1.15, "mean_absolute_difference_as_percent_of_the_mean_size": 6.0, "mean_absolute_difference_in_changes_between_members_as_percent_of_their_mean_size": null}, "LDA against r²SCAN+rVV10": {"on_each_member's_sign": {"agree": 2, "disagree": 0}, "on_each_pair's_order": {"agree": 0, "disagree": 0, "too_close_to_tell": 1}, "mean_difference": 0.25, "mean_absolute_difference_as_percent_of_the_mean_size": 1.3, "mean_absolute_difference_in_changes_between_members_as_percent_of_their_mean_size": null}}}]}